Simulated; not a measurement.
{"formula": "KAgSbBr5", "space_group": "C2/c", "property": "orbital make-up of the electronic states", "method": {"name": "r²SCAN+rVV10, with Löwdin's projections of the states", "program": "our DFT code", "known_error": "In our tests on 61 crystals, our DFT code and VASP agreed within 0.05 eV on a centre and 1 point on a share nine times in ten, but another choice of orbitals often changes a share by 10 to 60% of itself, and typically moves a centre by 0.1 eV, or by 0.3 for an early metal's d and 0.7 for a metal's p."}, "notes": ["Our DFT code projects the states on free atoms' orbitals, made orthogonal by Löwdin's method, and our own script averages over energy, so counts and shares are approximate.", "A shell's centre is the mean energy of the middle 80% of its filled states, over all its element's atoms, and its marks are the means around their 10% and 90% points. Its count includes its share of the bonds, so a formally empty shell has one too.", "Energies are from the valence-band top, and states are counted down to −12 eV, or −17 for K 3p, Sb 5s, Sb 5p and Br 4p. A shell may have gaps between its marks, so its centre is a mean and needn't be a level. Weight in a distant band can pull a mark far out, and the centre too.", "The shares of the highest filled and the lowest empty state are means over any states that are degenerate with them. Those within 0.3 eV can differ, since a flatter band nearby can outweigh that state.", "The rest of the states lies in shells that aren't named, such as most elements' outer s, or in no orbital, as between the atoms. Most metals' empty p shells aren't projected on, so their neighbours' counts and shares take in part of that weight.", "These states are calculated without spin–orbit coupling, which would split Br 4p and Sb 5p.", "The remaining notes are on the crystal's structure and ground state.", "r²SCAN+rVV10 puts Cu's and Ag's filled d levels too high, so such a compound's gap is typically 1 to 2 eV too narrow, and can close.", "With spin–orbit coupling a gap in r²SCAN+rVV10 is usually too narrow, so it needn't be nearer the real one than the gap without."], "structure": {"cell": {"a": 8.85, "b": 12.53, "c": 10.163, "beta": 108.91}, "sites": [["K", "4e", 0, 0.3702, 0.25], ["Ag", "4e", 0, 0.6748, 0.25], ["Sb", "4a", 0, 0, 0], ["Br", "4e", 0, 0.0973, 0.25], ["Br", "8f", 0.1321, 0.1955, 0.6109], ["Br", "8f", 0.1861, 0.4324, 0.9703]], "relaxed_in": "r²SCAN+rVV10", "starting_structure": "a calculated one from the Alexandria database"}, "values": {"filled_shells": {"K 3p": {"electrons_per_atom": 6.0, "centre_eV": -12.81, "lower_mark_eV": -12.9, "upper_mark_eV": -12.8}, "Ag 4d": {"electrons_per_atom": 9.9, "centre_eV": -2.19, "lower_mark_eV": -3.4, "upper_mark_eV": -0.6}, "Sb 5s": {"electrons_per_atom": 2.0, "centre_eV": -7.78, "lower_mark_eV": -11.5, "upper_mark_eV": -0.4}, "Sb 5p": {"electrons_per_atom": 2.1, "centre_eV": null, "lower_mark_eV": null, "upper_mark_eV": -2.3}, "Br 4p": {"electrons_per_atom": 5.5, "centre_eV": -2.16, "lower_mark_eV": -4.0, "upper_mark_eV": -0.6}}, "shares_within_0.3_eV_of_the_valence_band_top_percent": {"Br 4p": 69, "Ag 4d": 17, "Sb 5s": 12, "Sb 5p": 1, "the rest": 1}, "shares_within_0.3_eV_of_the_conduction_band_bottom_percent": {"Sb 5p": 64, "Br 4p": 23, "the rest": 12}, "shares_of_the_highest_filled_state_percent": {"Br 4p": 70, "Sb 5s": 16, "Ag 4d": 13, "the rest": 1}, "shares_of_the_lowest_empty_state_percent": {"Sb 5p": 65, "Br 4p": 22, "the rest": 12}}, "ground_state": {"method": "r²SCAN+rVV10", "program": "our DFT code", "energy_above_hull_meV_per_atom": 57, "magnetic_order": "none"}, "notes_on_the_results": {"notes": ["Part of Sb 5p lies far down, among the s bands, which pull its lower mark down to −12.8 eV, and can pull its centre too, which comes out at −4.62 eV, so neither is given as a value.", "The highest energy at which K 3p holds most of the states is −12.74 eV, and the next band begins 3.50 eV above that."]}, "run_times": {"this_property": ["Our DFT code, r²SCAN+rVV10 single point with density of states (16 atoms, 48 k-points, 384-point k-mesh for the density of states): 52 s on 16 vCPUs (Intel Xeon)."]}}